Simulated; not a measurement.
{"formula": "Cd4Te2SeS", "space_group": "I-42m", "property": "point defect", "of": {"defect": "F on Se's site"}, "method": {"name": "DD-RSH-CAM supercell at one k-point, with the atoms held where r²SCAN+rVV10 left them after a search in PBEsol, and corrected for its size", "program": "VASP 6.6.1, with our DFT code for the band gap and the permittivities, and pydefect 0.10.1 for the correction", "known_error": "Seventeen donors' levels were 0.19 eV from measured ones on average, but the six deeper than 0.1 eV were 0.4 off and the worst 1.7."}, "notes": ["Charges from +1 to −1 were calculated, in a supercell of 48 atoms whose images lie 11.7 Å apart. There, at one mean-value k-point, away from Γ, VASP relaxed ten defect structures with PBEsol, and then, with r²SCAN+rVV10, the best at each charge that the defect held. A relaxation stops, often at its first step in the second functional, once it is predicted to gain under 4 meV more in the first or 8 meV in the second, and that gain is counted. One that runs out of steps may have up to 50 meV left. The size correction (after Kumagai and Oba) uses a static permittivity of 10.2 to 10.3 by axis.", "Only the nearest neighbours are listed, so longer bonds may be left out.", "The remaining notes are on the crystal's structure and ground state.", "Without spin–orbit coupling, a narrow gap in r²SCAN+rVV10 of a compound of Sb, Te, Hg or Tl can be too wide as well as too narrow.", "With spin–orbit coupling a gap in r²SCAN+rVV10 is usually too narrow, so it needn't be nearer the real one than the gap without."], "caution": "Some of these results are doubtful; see the notes after them.", "structure": {"cell": {"a": 6.262, "c": 12.422}, "sites": [["Cd", "8i", 0.2426, 0.2426, 0.3871], ["Te", "4d", 0, 0.5, 0.25], ["Se", "2a", 0, 0, 0], ["S", "2b", 0, 0, 0.5]], "relaxed_in": "r²SCAN+rVV10", "starting_structure": "a calculated one from the Alexandria database"}, "values": {"host_band_gap_eV": 1.76, "stable_charges": [1, -1], "further_charges_may_be_stable": true, "transition_levels": [{"charges": "+1/-1", "above_valence_band_eV": 1.67, "below_conduction_band_eV": 0.09}]}, "ground_state": {"method": "r²SCAN+rVV10", "program": "our DFT code", "energy_above_hull_meV_per_atom": 26, "magnetic_order": "none"}, "notes_on_the_results": {"notes": ["VASP then ran DD-RSH-CAM on three of the defect's structures and on the perfect cell, with the atoms held. Those are the states that were stable in r²SCAN or might become so, and the hybrid hasn't tested any other charge. The valence-band top is the perfect cell's highest level, moved by r²SCAN's step from its k-point to the true top, and the gap of 1.8 eV is DD-RSH-CAM's by our DFT code. These values leave out spin–orbit coupling, which narrows the ground state's gap by 0.21 eV. DD-RSH-CAM's share of exact exchange falls from 100% at short range to 14% at long range, which is the inverse of the crystal's electronic permittivity, and is half way between at 0.4 Å.", "As the Fermi level rises through the gap, the defect's charge goes from +1 to −1. (+1/−1) lies 1.67 eV above the valence-band top and 0.09 eV below the conduction-band bottom. It takes more than one electron at once, but there the charge 0 lies 0.08 eV higher by a hydrogen-like estimate, so near that a negative U isn't shown.", "Counting from the valence-band top, the study from r²SCAN+rVV10's energies, in HSE06's gap of 1.4 eV, has (+1/−1) at 1.24 eV. That puts (+1/−1) 0.14 eV below HSE06's conduction-band bottom.", "At a charge of +1, it has 3 Cd at 2.27 to 2.78 Å, where Se had 4 Cd at 2.68 Å (of which 1 Cd is now 4.15 Å away), and lies 0.7 Å off the site, and one Cd atom has moved 0.8 Å away from the defect's site. At a charge of −1, it has 3 Cd at 2.23 to 2.64 Å, where Se had 4 Cd at 2.68 Å (of which 1 Cd is now 3.32 Å away), and lies 1.2 Å off the site, and one Cd atom has moved 1.0 Å towards the defect's site.", "The level (+1/−1) lies so near the conduction-band bottom that the charge −1 may not be stable."]}, "run_times": {"this_property": ["Our DFT code, r²SCAN DFPT permittivity and Born charges with their ground state (8 atoms, 5×5×5 k-mesh, 9×9×9 k-mesh for the density and further k-points of its own for the field's response): 2.9 min on 4 vCPUs (Intel Xeon 6975P-C).", "Our DFT code, RPA@r²SCAN dielectric matrix at one q-point with its ground state (8 atoms, 4 k-points, 1,016 empty bands, 150 eV screening cutoff): 25 s on 16 vCPUs (AMD EPYC).", "Our DFT code, DD-RSH-CAM single point (8 atoms, 75 k-points): 67 s on 16 vCPUs (AMD EPYC).", "Our DFT code, DD-RSH-CAM's screened stand-in single point with band energies (8 atoms, 75 k-points, bands at 1 k-point): 74 s on 16 vCPUs (Intel Xeon).", "Our DFT code, r²SCAN single point, 2 runs (8 atoms): 8 s (36 k-points) and 11 s (147 k-points) on 4 vCPUs (Intel Xeon).", "Our DFT code, r²SCAN single point with band energies, 3 runs (8 atoms): from 9 s (5×5×5 k-mesh, bands at 3 k-points) to 32 s (5×5×5 k-mesh, bands at 61 k-points) on 4 vCPUs (Intel Xeon), summing to 52 s.", "Our DFT code, HSE06 single point with band energies (8 atoms, 75 k-points, bands at 1 k-point): 85 s on 16 vCPUs (Intel Xeon).", "Our DFT code, r²SCAN DFPT Γ-point phonons, permittivity and Born charges with their ground state (8 atoms, 5×5×5 k-mesh, 9×9×9 k-mesh for the density and further k-points of its own for the field's response): 3.0 min on 4 vCPUs (Intel Xeon 6975P-C).", "pydefect, finite-size charge corrections, 11 runs: 2 s each on 4 vCPUs, summing to 22 s.", "Its runs, timed or not, include those on the perfect crystal, and the semilocal search for the defect's structures."]}}